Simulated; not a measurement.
{"formula": "KSrAsO4", "space_group": "P2_12_12_1", "property": "electric field gradients and quadrupole couplings", "method": {"name": "r²SCAN", "program": "dft", "known_error": "In our tests on 74 crystals, 83 quadrupole couplings of various elements lay typically 10% from the measured ones, and within 25% four times in five, though small ones can be far off."}, "notes": ["The gradients are for atoms at rest. Vzz is the tensor's principal value of largest size. A coupling is the size of eQVzz/h, for the isotope's tabulated quadrupole moment Q (Stone, IAEA, INDC(NDS)-0833, 2021). A site's number counts its element's sites in the structure's order.", "The remaining notes are on the crystal's structure and ground state.", "The gap in r²SCAN is typically 20 to 30% too narrow, by our tests."], "caution": "Some of these results are doubtful; see the notes after them.", "structure": {"cell": {"a": 5.811, "b": 7.455, "c": 9.893}, "sites": [["K", "4a", 0.0135, 0.0892, 0.4211], ["Sr", "4a", 0.0192, 0.2493, 0.7989], ["As", "4a", 0.0162, 0.5261, 0.4166], ["O", "4a", 0.005, 0.4293, 0.5718], ["O", "4a", 0.0714, 0.7463, 0.4379], ["O", "4a", 0.233, 0.9863, 0.1669], ["O", "4a", 0.2411, 0.4437, 0.3272]], "relaxed_in": "r²SCAN", "starting_structure": "a guess, made by putting other elements into another crystal's structure, and relaxing or resizing it with learned potentials"}, "values": {"sites": {"K": {"Vzz_1e21_V_per_m2": 1.34, "asymmetry": 0.84, "isotope": "39K", "quadrupole_coupling_size_MHz": 1.96, "highest_NQR_line_MHz": 1.09}, "Sr": {"Vzz_1e21_V_per_m2": 3.85, "asymmetry": 0.62, "isotope": "87Sr", "quadrupole_coupling_size_MHz": 28.4, "highest_NQR_line_MHz": 4.59}, "As": {"Vzz_1e21_V_per_m2": -1.83, "asymmetry": 0.26, "Vzz_axis": "at 25° to its shortest bond (to O)", "isotope": "75As", "quadrupole_coupling_size_MHz": 13.7, "highest_NQR_line_MHz": 6.94}, "O1": {"Vzz_1e21_V_per_m2": 12.1, "asymmetry": 0.11, "isotope": "17O", "quadrupole_coupling_size_MHz": 7.48, "highest_NQR_line_MHz": 2.24}, "O2": {"Vzz_1e21_V_per_m2": 12.0, "asymmetry": 0.11, "isotope": "17O", "quadrupole_coupling_size_MHz": 7.46, "highest_NQR_line_MHz": 2.23}, "O3": {"Vzz_1e21_V_per_m2": 12.3, "asymmetry": 0.14, "isotope": "17O", "quadrupole_coupling_size_MHz": 7.61, "highest_NQR_line_MHz": 2.27}, "O4": {"Vzz_1e21_V_per_m2": 11.6, "asymmetry": 0.07, "isotope": "17O", "quadrupole_coupling_size_MHz": 7.2, "highest_NQR_line_MHz": 2.16}}}, "ground_state": {"method": "r²SCAN", "program": "dft", "energy_above_hull_meV_per_atom": 0, "magnetic_order": "none"}, "notes_on_the_results": {"notes": ["By Löwdin's projections, As's p orbital along the axis of Vzz holds 0.69 electrons, and the two across it 0.69 each on average. These counts move charge from anions to cations, so they compare only between sites with like neighbours, and to about 0.03 electron. In our tests an imbalance of under 0.2 electron followed the gradient poorly.", "Where the asymmetry is near 1, Vzz's sign and axis say little."]}, "run_times": {"this_property": ["r²SCAN single point with electric field gradients (28 atoms, 90 k-points): 11 s on 16 vCPUs (Intel Xeon).", "r²SCAN single point (28 atoms, 90 k-points): 19 s on 16 vCPUs (Intel Xeon).", "Together these used 8.0 vCPU-minutes."]}}